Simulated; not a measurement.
{"formula": "CrFePt2", "space_group": "I-4m2", "property": "magnetic ground state among collinear orders", "method": {"name": "r²SCAN", "program": "dft", "known_error": "On metals of V to Ni other than oxides and halides in our tests, it told rightly whether a magnet has a net moment or is an antiferromagnet in 82 of 96, made strong magnets' net moments 14% too large on average, and gave moments to 13 of 22 that have no magnetic order. Its competing phases and elements may have used any of our builds. Put on one zero, their energies agreed within 0.13 meV per atom in nine of ten, but about one magnetic run in fifty ended in another state."}, "notes": ["The moments are spins alone, and a site's is that within a sphere whose radius is about 0.4 of its atom's shortest bond.", "A label such as Pt1 counts that element's sites, in the structure's order.", "The values with spin–orbit coupling rest on a further run, with no atom moved and the spins started along c. All the others leave it out.", "Moments that are too large can reverse the polarisation's sign, as they do in iron.", "r²SCAN puts the magnetic metals Cr, Fe and Co too low in energy beside many of their compounds, so one that has been made can seem unstable, most of all where that element is among its competing phases.", "In our tests r²SCAN made most magnetic metals' net moments too large, a few by over half. A weak moment can be several times too large, and even a large one may not be real."], "caution": "Some of these results are doubtful; see the notes after them.", "structure": {"cell": {"a": 3.799, "c": 7.894}, "sites": [["Cr", "2a", 0, 0, 0], ["Fe", "2c", 0, 0.5, 0.25], ["Pt", "2b", 0, 0, 0.5], ["Pt", "2d", 0, 0.5, 0.75]], "relaxed_in": "r²SCAN", "starting_structure": "a calculated one from the Alexandria database"}, "values": {"magnetic_order": "ferrimagnetic", "kind_of_order_is_decided_in_this_method": true, "net_moment_μB_per_formula_unit": 0.21, "magnetisation_T": 0.044, "site_moments_μB": {"Cr": -3.14, "Fe": 3.32, "Pt1": 0.21, "Pt2": 0.16}, "spin_polarisation_at_fermi_level_percent": -59, "with_spin_orbit": {"sizes_of_spin_moments_μB": {"Cr": 3.12, "Fe": 3.31, "Pt": 0.19}, "net_spin_moment_μB_per_formula_unit": 0.25}, "without_it_on_the_same_k_points": {"sizes_of_spin_moments_μB": {"Cr": 3.15, "Fe": 3.32, "Pt": 0.18}, "net_spin_moment_μB_per_formula_unit": 0.21}, "list_of_orders": [{"order": "the ground state's order (spins opposed in all of the Cr–Fe pairs at 2.77 Å, none of the Cr–Cr pairs at 3.77 Å and none of the Fe–Fe pairs at 3.77 Å)", "energy_meV_per_magnetic_atom": -258}, {"order": "spins opposed in half of the Cr–Fe pairs at 2.77 Å, all of the Cr–Cr pairs at 3.77 Å and none of the Fe–Fe pairs at 3.77 Å", "energy_meV_per_magnetic_atom": -164}, {"order": "spins opposed in half of the Cr–Fe pairs at 2.77 Å, none of the Cr–Cr pairs at 3.77 Å and all of the Fe–Fe pairs at 3.77 Å", "energy_meV_per_magnetic_atom": -138}, {"order": "parallel spins", "energy_meV_per_magnetic_atom": 0}]}, "ground_state": {"method": "r²SCAN", "program": "dft", "energy_above_hull_meV_per_atom": 82}, "notes_on_the_results": {"notes": ["By their coarse meshes of k-points, the list's energies can be several meV off.", "The polarisation is averaged over about 0.1 eV, and is negative since it favours the minority spin.", "Spins are opposed in all of the Cr–Fe pairs at 2.74 Å and in none of the Cr–Cr pairs at 3.80 Å.", "This is the lowest state found from nine collinear starts. The list's distances and energies, per Cr or Fe atom, are from rougher runs with fewer k-points, on the structure relaxed from parallel spins. With the two compared states relaxed and with the full k-points, this state lies 273 meV per Cr or Fe atom below parallel spins. The list leaves out further states, from −136 up."]}}